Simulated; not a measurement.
{"property": "adsorption energy", "adsorbate": "ZrCl4", "adsorbate_name": "zirconium tetrachloride", "adsorbate_formula": "Cl4Zr", "surface": "bare tetragonal W₂N(001), of the β-Mo₂N type", "series": ["Adsorption of the compounds MCl4 on bare tetragonal W₂N(001), of the β-Mo₂N type, changing the central atom M", "Adsorption of ZrCl4 on the bare (100) faces of cubic nitrides and carbides, changing the compound"], "definition": "The energy of the slab with one adsorbate, less those of the relaxed clean slab and the free adsorbate, so that a negative one means binding. It has no zero-point, thermal or spin–orbit term.", "method": "Plane-wave PAW DFT, with a dipole correction and Gaussian smearing of 0.2 eV, extrapolated to none. r²SCAN+rVV10 relaxed the slabs at a cutoff of 570 eV with a shifted 2×2 mesh, and their energies are single points with a Γ-centred 3×3 mesh. rev-vdW-DF2 and vdW-DF2 each relaxed the lowest structure and its references again, with no search of its own (so a looser form may be lower in it) and with the slab scaled to its own lattice, at 510 eV (570 for vdW-DF2). The free adsorbate is in a box, at Γ with 0.01 eV of smearing. The DFT code's cutoffs are the middle of a smooth edge, and its single points have its search for lower electronic states. The slab's runs have no spin.", "slab": "The slab was cut from the bulk crystal, with 4 atomic layers. The lowest 2 are held at the bulk's places. The best arrangements from annealing with the learned potential PET-MAD-S were at most 0.01 eV lower in DFT. Its cell has 64 W and 32 N, and one adsorbate on one side, which is 0.68 per nm².", "search": "The learned potential PET-MAD with D3 and another learned potential proposed poses from 208 starts and 48 further moves. DFT took a few steps in 9 trials, and went on to relax 3. The search was for the whole molecule, and didn't look for its reactions, whose products may lie much lower. Starts were put in contact, so a barrier may lie between the gas and a structure here.", "known_errors": "Against 5 measured energies of small molecules on RuO₂, IrO₂ and TiN, r²SCAN+rVV10 failed our check. It missed them by 0.47 eV on average (41% of their mean), mostly binding too strongly. The other methods' errors in the energies were 31% in rev-vdW-DF2, 17% in vdW-DF2 and 36% in RPBE. None of those adsorbates had Cl or Zr. Against the RPA on its own structures, on Cu, Ru, Mo and TiN, r²SCAN+rVV10 bound molecules more strongly by 0.42 eV on average (44%, in 38 cases), and atoms and radicals by 0.45 eV (12%, in 17). rev-vdW-DF2 did so by 21% and 13%. In 70 random cases, two searches that were at least as thorough as this one differed by over 0.05 eV in five (by up to 1.2 eV, or about 50%), and in a sixth only one of them found a minimum with the molecule whole. So a lower structure is missed in a few per cent or more. In 25 cases, 1.3 to 2 times the area moved the energy by 0.02 eV on average (1%), and 0.19 at most. On ten metallic faces two more held layers moved CO's and O's energies by 0.06 eV on average (2%), and by 0.13 at most.", "notes": ["This ordered crystal is a model of the cubic phase, whose N atoms are disordered.", "The energies here count from a higher, metastable form."], "adsorption_energy_eV": {"r²SCAN+rVV10": -5.06, "rev-vdW-DF2": -4.44, "vdW-DF2": -3.35}, "agreement": "The 3 functionals agree on the sign. They span 1.71 eV, or 34% of r²SCAN+rVV10's value.", "log10_of_the_desorption_rate_per_s": {"about": "Only an estimate, which takes the binding energy for the barrier. Its prefactor of 1e16 per second is assumed, and could be off by two or three powers of ten. Each 0.1 eV of error in the energy is about another, and r²SCAN+rVV10 mostly binds too strongly, so the true rate is probably higher, and may lie outside the range. A reaction may come first.", "150 °C": {"r²SCAN+rVV10": -44, "range_over_the_functionals": [-44, -24]}, "300 °C": {"r²SCAN+rVV10": -28, "range_over_the_functionals": [-28, -13]}}, "in_r²SCAN+rVV10": {"geometry": {"about": "A bond here is a distance within 0.4 Å of the sum of two covalent radii, or 0.3 Å with H.", "binding": "Its Zr is bonded to 4 W of the surface; 4 of its Cl are each bonded to 1 W of the surface.", "bonds_to_the_surface": {"adsorbate Zr (which had bonds to 4 Cl) to surface W (which had 3 N among its neighbours)": {"ang": [2.93, 2.93], "bond_index_ICOBI": [0.46, 0.46]}, "adsorbate Zr (which had bonds to 4 Cl) to surface W (which had 2 N among its neighbours)": {"ang": [3.03, 3.03], "bond_index_ICOBI": [0.39, 0.39]}, "adsorbate Cl (which had bonds to 1 Zr) to surface W (which had 3 N among its neighbours)": {"ang": [2.5, 2.5], "bond_index_ICOBI": [0.42, 0.42]}, "adsorbate Cl (which had bonds to 1 Zr) to surface W (which had 2 N among its neighbours)": {"ang": [2.51, 2.51], "bond_index_ICOBI": [0.38, 0.38]}}, "height_of_its_lowest_Zr_over_the_outermost_N_and_W_ang": 1.98, "its_most_changed_bonds_free_and_adsorbed_ang": {"Zr–Cl": [[2.323, 2.531], [2.324, 2.531], [2.323, 2.512], [2.323, 2.512]]}, "largest_move_in_the_slab_but_for_H_ang": {"N": 0.2}, "shortest_distance_to_its_periodic_images_ang": 8.54}, "parts_of_the_energy_eV": {"straining_the_slab": 0.53, "straining_the_adsorbate": 2.8, "joining_the_two_in_those_shapes": -8.39}, "rVV10's_term_within_the_whole_eV": -0.84, "bader_charges_e": {"net_on_the_adsorbate's_atoms": -0.88, "at_its_closest_bonds_before_and_after": {"adsorbate Zr (which had bonds to 4 Cl)": [2.35, 1.79], "surface W (which had 3 N among its neighbours)": [1.0, 0.99], "adsorbate Cl (which had bonds to 1 Zr)": [-0.59, -0.67], "surface W (which had 2 N among its neighbours)": [0.65, 0.77]}}, "dipole_of_the_free_adsorbate_debye": 0.01, "work_function_clean_and_covered_eV": [3.88, 3.87], "d_band_centre_of_the_clean_site_from_the_fermi_level_eV": {"W": -0.34}, "vibrations": {"about": "Harmonic and unscaled. The slab is fixed but for atoms bonded to the adsorbate (unless 6.5 or more times as heavy as their partner), so some modes are partly the slab's. The zero-point change is with all of it fixed. The adsorbed list has only modes with over 12% of their kinetic energy on the adsorbate. Modes against the surface are rough, and those under 100 cm⁻¹ aren't listed.", "free_per_cm": [425, 423, 422, 373, 105, 104, 104], "adsorbed_per_cm": [308, 305, 288, 267, 227, 223, 220, 203, 191, 174, 162, 158, 153, 147, 142, 133, 133, 131, 129, 121, 118, 115, 107], "change_of_zero_point_energy_on_adsorption_eV": 0.04}, "other_relaxed_structures": [{"binding": "Its Zr is bonded to 1 W of the surface; 4 of its Cl are each bonded to 1 W of the surface.", "closest_bonds": ["adsorbate Zr (which had bonds to 4 Cl) to surface W (which had 2 N among its neighbours), 2.54 Å", "adsorbate Cl (which had bonds to 1 Zr) to surface W (which had 3 N among its neighbours), 2.53 Å"], "energy_from_the_same_zero_eV": -4.66}], "structure": {"about": "In Å, from the slab's nearest atom, with z along the outward normal.", "cell_ang": [[12.103, 0.0, 0.0], [0.0, 12.103, 0.0], [0.0, 0.0, 27.0]], "adsorbate": ["Zr 1.38 -1.58 2.04", "Cl -0.36 0.20 2.46", "Cl 3.20 0.12 2.39", "Cl -0.43 -3.28 2.39", "Cl 3.13 -3.37 2.46"], "nearest_atoms_of_the_slab": ["W 0.00 0.00 0.00", "W 2.77 -3.16 0.00", "W -0.18 -3.06 -0.09", "W 2.95 -0.10 -0.09", "N -1.71 -1.57 0.03", "N 4.48 -1.59 0.03", "N 1.36 -4.74 0.17", "N 1.40 1.57 0.17", "W -3.28 -3.16 -0.07", "W 6.05 0.00 -0.07", "W 2.92 3.00 -0.07", "W -0.15 -6.17 -0.07", "W 1.38 -1.58 -1.79", "W -3.14 -0.10 -0.20", "W 5.91 -3.06 -0.20", "W 2.90 -6.18 -0.18", "W -0.14 3.01 -0.18"]}}, "as_the_other_functionals_relaxed_it": {"rev-vdW-DF2": {"lattice_longer_by_percent": 0.4, "bond_from_its_Zr_to_W_ang": 2.95}, "vdW-DF2": {"lattice_longer_by_percent": 2.9, "bond_from_its_Zr_to_W_ang": 3.02, "note": "Relaxed again without the adsorbate, its slab ended 0.08 eV below its first form in this functional, and its energies count from that lower one."}}, "orbital_levels_from_the_vacuum_eV": {"about": "An empty level within 1.2 eV of the vacuum is left out.", "r²SCAN+rVV10": {"free_adsorbate": {"highest_filled": -8.67, "lowest_empty": -3.37}}}, "runs_below": "They are those on the slab with its adsorbate, and any that ran out of memory. The references' had like inputs, and are left out with their warnings. The first steps were stopped after six on purpose, which the DFT code can call a failure.", "run_times": ["relaxations with a learned potential, and not DFT (101 atoms): 16 s on one shared H100.", "search for poses with the learned potential PET-MAD-S 1.6.0 and D3 (101 atoms): 1,037 s on 16 vCPUs (AMD EPYC).", "r²SCAN+rVV10 first steps from several poses in the DFT code, 3 runs (101 atoms): 193 to 982 s each on 8 vCPUs (AMD EPYC).", "r²SCAN+rVV10 relaxation (101 atoms): 283 s on 8 vCPUs (AMD EPYC).", "r²SCAN+rVV10 forces at displaced structures, for vibrations, in the DFT code (101 atoms): 4,320 s on 8 vCPUs (AMD EPYC).", "r²SCAN+rVV10 single point, 2 runs (101 atoms): 350 to 1,860 s each on 16 vCPUs (AMD EPYC, Intel Xeon).", "rev-vdW-DF2 relaxation (101 atoms): 170 s on 8 vCPUs (AMD EPYC).", "rev-vdW-DF2 single point (101 atoms): 67 s on 16 vCPUs (AMD EPYC).", "vdW-DF2 relaxation (101 atoms): 291 s on 8 vCPUs (AMD EPYC).", "vdW-DF2 single point (101 atoms): 151 s on 16 vCPUs (Intel Xeon)."]}